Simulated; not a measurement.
{"formula": "LiZnNiF6", "space_group": "P4_2nm", "property": "orbital make-up of the electronic states", "method": {"name": "r²SCAN+U (U = 2.4 eV on Ni), with Löwdin's projections of the states", "program": "our DFT code", "known_error": "In our tests on eleven compounds of Cr to Ni, VASP's U, which acts on other orbitals than our DFT code's, gave the d states 1 to 9 points more of the valence edge, in one made the lowest empty state another band's, and moved the d states' centre up by up to 0.4 eV and the anion's p down by up to 0.6 in the five where those were compared, while another choice of orbitals often changes a share by 10 to 60% of itself."}, "notes": ["Our DFT code projects the states on free atoms' orbitals, made orthogonal by Löwdin's method, and our own script averages over energy, so counts and shares are approximate.", "A shell's centre is the mean energy of the middle 80% of its filled states, over all its element's atoms, and its marks are the means around their 10% and 90% points. Its count includes its share of the bonds, so a formally empty shell has one too.", "What a shell has below the lowest energy that is counted, as in the 2s bands of N, O and F, is left out, so its count can be short.", "In our tests against measurement (in arXiv:1505.05245 and arXiv:2007.11150), r²SCAN put the d states of Zn and Cd 1.6 to 3.2 eV too high.", "Energies are from the valence-band top, and states are counted down to −12 eV, or −17 for Zn 3d. A shell may have gaps between its marks, so its centre is a mean and needn't be a level. Weight in a distant band can pull a mark far out, and the centre too.", "The U lowers the filled states of the shell that it acts on and raises the empty ones, so these figures depend on its size.", "The shares of the highest filled and the lowest empty state are means over any states that are degenerate with them. Those within 0.3 eV can differ, since a flatter band nearby can outweigh that state.", "The rest of the states lies in shells that aren't named, such as most elements' outer s, or in no orbital, as between the atoms. Most metals' empty p shells aren't projected on, so their neighbours' counts and shares take in part of that weight.", "The remaining notes are on the crystal's structure and ground state.", "In our tests on five chlorides and bromides, the gap in r²SCAN with a U was up to 1.5 eV too narrow. We have tested no fluoride, whose gap may be several eV too narrow.", "r²SCAN+U can choose the wrong magnetic order, or give one to a crystal that really has none."], "caution": "The crystal's structure or ground state is in some doubt; see the notes after the results.", "values": {"filled_shells": {"Zn 3d": {"electrons_per_atom": 9.9, "centre_eV": -3.24, "lower_mark_eV": -4.9, "upper_mark_eV": -1.1}, "Ni 3d": {"electrons_per_atom": 7.9, "centre_eV": -3.27, "lower_mark_eV": -5.5, "upper_mark_eV": -1.0}, "F 2p": {"electrons_per_atom": 5.7, "centre_eV": -2.92, "lower_mark_eV": -5.3, "upper_mark_eV": -1.1}}, "shares_within_0.3_eV_of_the_valence_band_top_percent": {"F 2p": 61, "Ni 3d": 25, "Zn 3d": 12, "the rest": 2}, "shares_within_0.3_eV_of_the_conduction_band_bottom_percent": {"Ni 3d": 53, "F 2p": 41, "Zn 3d": 2, "the rest": 4}, "shares_of_the_highest_filled_state_percent": {"F 2p": 61, "Ni 3d": 20, "Zn 3d": 18, "the rest": 1}, "shares_of_the_lowest_empty_state_percent": {"Ni 3d": 56, "F 2p": 38, "the rest": 6}, "other_spins_edge_below_the_valence_band_top_eV": 0.5, "other_spins_edge_above_the_conduction_band_bottom_eV": 1.74, "top_and_bottom_have_opposite_spins": false}, "structure": {"cell": {"a": 4.53, "c": 9.17}, "sites": [["Li", "2a", 0, 0, 0], ["Zn", "2a", 0, 0, 0.3419], ["Ni", "2a", 0, 0, 0.6722], ["F", "4c", 0.1972, 0.1972, 0.5144], ["F", "4c", 0.1958, 0.1958, 0.8307], ["F", "4c", 0.2192, 0.2192, 0.1734]], "relaxed_in": "r²SCAN+U (U = 2.4 eV on Ni)", "starting_structure": "a calculated one from the Alexandria database"}, "ground_state": {"method": "r²SCAN+U", "program": "our DFT code", "energy_above_hull_meV_per_atom": 17, "magnetic_order": "ferromagnetic", "kind_of_order_is_decided_in_this_method": false}, "notes_on_the_results": {"notes": ["The remaining notes are on the crystal's structure and ground state.", "The magnetic order is undecided, since the lowest states are too close to rank with confidence.", "The electrons with a U may settle in several states, and this is the lowest that a search found in this cell."]}, "run_times": {"this_property": ["Our DFT code, r²SCAN+U single point with density of states (18 atoms, 196 k-points, 864-point k-mesh for the density of states, spin-polarised): 98 s on 16 vCPUs (Intel Xeon)."]}}